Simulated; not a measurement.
{"formula": "Li2IrO3", "space_group": "P-1", "property": "relaxed structure and ground state", "method": {"name": "r²SCAN", "program": "dft", "spin_orbit_shift_from": {"band gap": "r²SCAN+SOC", "formation energy": "r²SCAN+SOC"}, "in_general": "The crystal is relaxed with density functional theory in a plane-wave PAW code, using r²SCAN, a meta-GGA functional, with spin. DFT starts from a learned potential's guess (PET-MAD or PET-OMat) where that lies near the starting structure, and from the starting structure too where the guess goes far. A few collinear magnetic orders are tried wherever a moment survives, and the relaxation keeps the starting symmetry unless such an order lowers it. All this is at 0 K, for perfectly ordered crystals, without zero-point energy, spin–orbit coupling, a Hubbard U or long-range dispersion forces."}, "structure": {"cell": {"a": 4.952, "b": 4.963, "c": 5.068, "alpha": 81.32, "beta": 71.82, "gamma": 64.43}, "sites": [["Li", "1a", 0, 0, 0], ["Li", "1f", 0.5, 0, 0.5], ["Li", "2i", 0.1515, 0.6838, 0.5028], ["Ir", "2i", 0.3464, 0.346, 0.998], ["O", "2i", 0.0729, 0.3467, 0.7792], ["O", "2i", 0.2692, 0.0051, 0.2212], ["O", "2i", 0.4084, 0.6799, 0.74]], "relaxed_in": "r²SCAN", "starting_structure": "a calculated one from the Open Quantum Materials Database", "before_relaxation": {"space_group": "C2/m", "cell": {"a": 5.083, "b": 8.891, "c": 5.096, "beta": 109.39}, "sites": [["Li", "2a", 0, 0, 0], ["Li", "2d", 0, 0.5, 0.5], ["Li", "4g", 0, 0.3411, 0], ["Ir", "4h", 0, 0.1682, 0.5], ["O", "4i", 0.2366, 0, 0.7368], ["O", "8j", 0.2483, 0.1704, 0.2579]]}}, "values": {"volume_Å3_per_atom": 8.89, "density_g_per_cm3": 7.91, "formation_energy_eV_per_atom": -1.558, "cohesive_energy_eV_per_atom": 4.69, "band_gap_eV": 0.53, "least_direct_gap_eV": 0.55, "formation_energy_with_spin_orbit_eV_per_atom": -1.572, "band_gap_with_spin_orbit_eV": 0.52, "magnetic_order": "none"}, "notes_on_the_results": {"notes": ["Relaxed Li₂IrO₃: space group P-1, 12 atoms in the primitive cell, 8.89 Å³ per atom, 7.91 g/cm³", "The crystal began in space group C2/m with 12 atoms in the primitive cell, and lost some of that symmetry.", "Neighbours: Li1 has 6 O (2 at 2.00, 2 at 2.01 and 2 at 2.13 Å) [LiO₆ octahedron, angles 87 to 93°]. Li2 has 6 O (2 at 1.98, 2 at 2.07 and 2 at 2.27 Å) [LiO₆ octahedron, uneven bonds, angles 85 to 95°]. Li3 has 6 O at 2.00 to 2.26 Å [LiO₆ octahedron, uneven bonds, angles 84 to 98°]. Ir has 6 O at 2.00 to 2.07 Å and 1 Ir at 2.59 Å [IrO₆ octahedron, angles 81 to 100°]. O1 and O2 have 2 Ir at 2.00 to 2.07 Å and 4 Li at 2.00 to 2.27 Å. O3 has 4 Li at 1.98 to 2.26 Å and 2 Ir at 2.02 Å. The shortest Li–Li distance is 2.79 Å and Li–Ir 2.90 Å.", "Formation energy: −1.558 eV per atom, from bcc Li (space group Im-3m), fcc Ir (space group Fm-3m) and O₂ molecules.", "Magnetism: no moments. This structure was reached by a start whose moments died as it relaxed, and no other start with spin was tried on it.", "This is the lowest state found from 14 collinear starts. On the structure relaxed from parallel spins, rougher runs with fewer k-points give the states these energies in meV per Ir, by the share of Ir–Ir pairs that are opposed: parallel (0.5 μB on Ir), 0; none at 2.88 Å, none at 3.04 Å and all at 5.10 Å (0.5 μB on Ir), +0.3; none at 2.88 Å, all at 3.04 Å and none at 5.10 Å (0.5 μB on Ir), +8.1; none at 2.88 Å, all at 3.04 Å and all at 5.10 Å (0.5 μB on Ir), +8.4. With each relaxed and with the full k-points, this state lies 122 meV per Ir below parallel spins. Parallel spins relaxed to another structure, so that difference includes the change of structure. The list leaves out further states, from +30 up.", "Band gap (r²SCAN): 0.53 eV, indirect, from a point near k = (−0.18, 0.24, 0.34) to the zone-boundary point k = (0, 0.5, 0.5). The least direct gap is 0.55 eV, at the zone-boundary point k = (0, 0.5, 0.5). Here k is in the reciprocal axes of the conventional cell.", "Band gap in r²SCAN, with spin–orbit coupling: 0.52 eV, against 0.53 eV without it. With it the gap is direct, or nearly so.", "In r²SCAN the coupling lowers the formation energy by 0.014 eV per atom, to −1.572."]}, "run_times": {"this_calculation": ["r²SCAN single point, 7 runs: from 8 s (12 atoms, 192 k-points, light settings) to 38 s (12 atoms, 392 k-points) on 4 vCPUs, summing to 2.2 min.", "r²SCAN single point, 17 runs (spin-polarised): from 5 s (12 atoms, 288 k-points, light settings) to 37 s (48 atoms, 72 k-points, light settings) on 16 vCPUs, summing to 4.0 min.", "r²SCAN relaxation, 6 runs: from 9 s (12 atoms, 360 k-points, 6 steps) to 98 s (24 atoms, 192 k-points, spin-polarised, 13 steps) on 16 vCPUs, summing to 4.7 min.", "r²SCAN single point (12 atoms, 192 k-points, spin-polarised, light settings): 84 s on 4 vCPUs (AMD EPYC).", "r²SCAN single point with band energies, 3 runs (12 atoms, 252 k-points): from 16 s (bands at 15 k-points) to 47 s (bands at 576 k-points) on 4 vCPUs (Intel Xeon), summing to 86 s.", "r²SCAN+SOC single point with band energies (12 atoms, 5×5×5 k-mesh, bands at 14 k-points): 44 s on 4 vCPUs (Intel Xeon).", "Together these used 2.7 vCPU-hours."]}}